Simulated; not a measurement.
{"film": "amorphous Al₃O₃N", "guest": "Zn", "charge": "+2", "method": "Plane-wave PAW DFT in our DFT code, at Γ, in fixed periodic cells with one added atom of the guest. Many starts were proposed by a learned potential, and r²SCAN found every structure here, with a cutoff of 330 eV, coarse grids and a held total spin. Energies are single points at those structures, with a free spin and the program's search for lower electronic states, in r²SCAN, r²SCAN+rVV10 and PBEsol at 570 eV, and in HSE06 and DD-PBE0 at 510 eV. (The cutoffs are smooth, and the program's warnings quote their upper ends, 10% higher.) Another method may prefer another site, spin or path than r²SCAN's. DD-PBE0 is PBE0 with 1/ε∞ of exact exchange, here 0.31. A full shell with a wide gap was tested for a magnetic state only in r²SCAN. There is no spin–orbit coupling, and no thermal or zero-point term. A cell's highest filled and lowest empty Kohn–Sham levels are given where they lie at the guest, shifted for its images, which can put them outside the gap.", "cells": "The film is modelled by 6 periodic cells, with no surface, which were chosen from 12 for a low energy and a wide gap. First the learned potential PET-MAD-S 1.6 quenched them from the melt at a median rate of about 60 K/ps, with springs to keep hot anions from pairing. r²SCAN, in an earlier build of our DFT code, then aged each by keeping whichever of over 100 local disturbances lowered it, and r²SCAN+rVV10 relaxed it to zero stress. This record uses 2 of them.", "check_against_measurements": "This film and charge haven't been checked. In the method's main check, which it missed, singly charged ions' barriers in SiO₂ and As₂Se₃ were about a quarter too low. Six looser comparisons were from 56% too low to 31% too high, and four disputed or doubtful measurements were missed by factors of 2 to 9.", "known_errors": "Cells' barriers scatter by a median 21% of their mean. A missed chain leaves a barrier too high, and a missed site too low. Searched twice as hard from another seed, 11 barriers under 2.8 eV moved by a mean of 7% (37% at worst). Higher ones are usually too high: 11 moved by a mean of 12% (39% at worst), mostly downwards. The RPA, at r²SCAN's structures, differed from 113 full shells' barriers by a mean of 4%, and VASP's r²SCAN from 14 barriers by 1%. In cells four times as large, 9 barriers at charge +1 moved by a mean of 1.4%, and 3 other saddles weren't found again. Real films have rarer and deeper traps, and other defects, than a few small cells do.", "film_alone": {"atoms_in_a_cell": {"Al": 48, "N": 16, "O": 48}, "density_g_per_cm3": 3.19, "r²SCAN_permittivity_at_Γ_as_a_median_of_three_cells": {"static": 8.93, "optical": 3.19}, "gap_at_Γ_eV": {"r²SCAN": 3.8, "r²SCAN+rVV10": 3.74, "PBEsol": 3.14, "HSE06": 4.7, "DD-PBE0": 5.99}}, "definitions": "A cell's barrier is the highest top on the lowest chain of hops found that takes the guest from its lowest site to a site at least 10 Å away, and counts from the lowest site. The search, in r²SCAN, pulled the guest from the low sites in many directions, ran elastic bands between some of them, converged the saddles that mattered, and relaxed to both sides of each. The other methods were run only at the first site and r²SCAN's one or two highest tops, so they can miss their own highest. It's that atom's own barrier, with no field and no other defect. The charge is the whole cell's, and the barrier has no correction for its images. The film's strain energy is that of its atoms as they stand, with the guest taken away, over the untouched film. Its lasting change compares the last site with the first, each emptied and relaxed. Two of the film's atoms count as bonded up to 0.33 Å over their covalent radii's sum, unless both are Si, Ge, B or P and they share two or more N, O or C neighbours. A bond is listed as broken or made only if their distance also changes by over 0.5 Å, and a metal's contacts with metals, Si or Ge aren't listed.", "this_charge's_mean_energy_over_the_stablest_at_mid-gap_eV": {"r²SCAN": 0.0, "HSE06": 0.0}, "mean_barrier_eV": {"r²SCAN": 2.7, "r²SCAN+rVV10": 2.72, "PBEsol": 2.6, "HSE06": 2.66, "DD-PBE0": 2.65}, "methods_spread_percent_of_r²SCAN's": 4, "methods_agree_on_the_cells'_order": true, "rates": {"about": "log₁₀ of the rate a second of such a move, from each method's mean barrier, with an assumed prefactor of 10¹³ a second, no field, and the film and the charge unchanged. An error of 0.2 eV is 1.5 powers of ten at 400 °C.", "100 °C": {"r²SCAN": -23.5, "r²SCAN+rVV10": -23.7, "PBEsol": -22.1, "HSE06": -22.9, "DD-PBE0": -22.8, "r²SCAN's_slowest_and_fastest_cells": [-29.8, -17.1]}, "400 °C": {"r²SCAN": -7.2, "r²SCAN+rVV10": -7.4, "PBEsol": -6.5, "HSE06": -6.9, "DD-PBE0": -6.8, "r²SCAN's_slowest_and_fastest_cells": [-10.7, -3.7]}}, "by_cell": {"cell 1": {"search": "4 paths that a learned potential proposed, 427 pulls and 9 bands met 142 sites and 48 converged saddles, in 15,167 force calls, of which the last 4,758 gained little or nothing.", "barrier_eV": {"r²SCAN": 3.17, "r²SCAN+rVV10": 3.17, "PBEsol": 2.94, "HSE06": 3.18, "DD-PBE0": 3.21}, "r²SCAN": {"lowest_site": {"film's_bonds_changed": {"broken": {"Al–O": 6, "Al–N": 1}, "made": {"Al–O": 5, "Al–N": 1}}, "neighbours_Å": "O 1.86, N 1.95, O 2.01, O 2.18", "guest's_Bader_charge_e": 1.26, "cell's_moment_μB": 0, "film's_strain_energy_eV": 1.45, "atoms_within_3.6_Å_of_the_guest_xyz": "O -0.36 -1.05 -1.49; N 1.36 1.30 0.51; O -1.33 0.56 1.39; O 0.13 -1.65 1.42; Al -1.67 -1.28 1.74; Al 2.28 1.00 -1.20; Al 0.09 1.59 2.27; Al -1.88 -2.00 -1.49; O 2.28 -0.52 -2.08; Al 0.90 -1.37 -2.70; N -2.64 -1.79 0.19; Al 1.45 -1.24 2.68; Al 1.24 3.07 -0.18; O 0.41 0.12 3.33; N 1.54 2.46 -1.97; N -1.59 1.66 -2.68; Al 0.79 -3.28 1.11; Al 2.72 1.46 1.78; Al -2.92 1.49 1.44"}, "highest_top": {"distance_from_the_lowest_site_Å": 9.3, "film's_bonds_changed_since_then": {"broken": {"Al–O": 2, "Al–N": 1}, "made": {"Al–O": 4}}, "neighbours_Å": "N 1.83, O 1.84, O 2.10, Al 2.57, Al 2.59", "guest's_Bader_charge_e": 1.1, "cell's_moment_μB": 0, "film's_strain_energy_eV": 4.57, "atoms_within_3.6_Å_of_the_guest_xyz": "N -0.40 -1.72 0.46; O 0.52 1.59 0.76; O -2.04 0.48 0.00; Al -1.31 1.94 0.83; O 0.47 -0.96 -2.27; Al 2.11 -0.33 1.44; N 2.50 -0.54 -0.36; Al 1.78 0.23 -1.87; Al 0.23 -2.34 -1.15; Al -2.27 -1.40 0.79; O 1.10 1.73 -2.38; O -1.04 2.90 -0.74; N 1.21 0.08 2.97; Al 2.06 2.56 0.78; O -1.85 1.55 2.52; Al -0.41 -3.22 1.51; Al -3.34 0.38 -1.27"}, "hops": [{"top_eV": 1.57, "neighbours_at_the_top_Å": "N 1.90, N 1.95, O 2.25, Al 2.55", "next_site_eV": 1.24, "neighbours_there_Å": "N 1.91, O 2.00, N 2.10, N 2.32, Al 2.57, Al 2.58", "guest_moves_Å": 3.5, "film's_largest_move_Å": 0.8}, {"top_eV": 3.05, "neighbours_at_the_top_Å": "O 1.79, N 2.02, N 2.10, N 2.23, Al 2.32, Al 2.36, O 2.44", "next_site_eV": 1.57, "neighbours_there_Å": "N 2.00, O 2.00, O 2.09, O 2.09", "guest_moves_Å": 3.1, "film's_largest_move_Å": 0.9}, {"top_eV": 2.31, "neighbours_at_the_top_Å": "O 1.87, N 1.99, N 2.02, O 2.09, Al 2.27", "next_site_eV": 1.85, "neighbours_there_Å": "N 1.86, O 1.96, O 1.97, O 2.02", "guest_moves_Å": 2.7, "film's_largest_move_Å": 2.1, "lesser_sites_passed": 3}, {"top_eV": 2.18, "neighbours_at_the_top_Å": "N 1.82, O 1.91, O 1.96", "next_site_eV": 0.24, "neighbours_there_Å": "N 1.89, O 1.90, O 2.11, O 2.19, O 2.35, Al 2.41", "guest_moves_Å": 1.8, "film's_largest_move_Å": 2.1, "lesser_sites_passed": 2}, {"top_eV": 2.73, "neighbours_at_the_top_Å": "N 1.88, O 1.91, O 2.01, O 2.29, Al 2.31, Al 2.32, Al 2.46, N 2.51", "next_site_eV": 1.94, "neighbours_there_Å": "N 1.89, O 1.99, N 2.01, O 2.08, Al 2.44, O 2.47", "guest_moves_Å": 3.1, "film's_largest_move_Å": 0.7}, {"top_eV": 3.17, "neighbours_at_the_top_Å": "N 1.83, O 1.84, O 2.10, Al 2.57, Al 2.59", "next_site_eV": 0.87, "neighbours_there_Å": "O 2.04, O 2.06, O 2.11, O 2.15, O 2.17", "guest_moves_Å": 4.0, "film's_largest_move_Å": 0.7, "lesser_sites_passed": 1}], "film's_bonds_changed_at_the_end": {"made": {"Al–O": 1}}, "lasting_change_in_the_film_eV": 0.0}}, "cell 2": {"search": "314 pulls and 15 bands met 79 sites and 21 converged saddles, in 8,374 force calls, of which the last 3,780 gained little or nothing.", "barrier_eV": {"r²SCAN": 2.23, "r²SCAN+rVV10": 2.28, "PBEsol": 2.26, "HSE06": 2.14, "DD-PBE0": 2.09}, "r²SCAN": {"lowest_site": {"film's_bonds_changed": "none", "neighbours_Å": "O 2.02, N 2.05, O 2.05, O 2.44", "guest's_Bader_charge_e": 1.22, "cell's_moment_μB": 0, "film's_strain_energy_eV": 2.18, "atoms_within_3.6_Å_of_the_guest_xyz": "O 0.43 -1.16 1.59; N 0.70 0.72 -1.79; O -1.83 -0.80 0.47; O -0.48 1.74 1.64; O 1.95 1.57 0.26; Al -0.75 1.92 -1.76; Al -1.25 -1.12 2.18; Al 1.92 -0.69 -1.89; N 1.81 -2.19 -0.75; O -2.17 0.85 -1.88; Al 0.78 2.76 0.88; Al 1.96 -1.93 1.19; N -0.55 3.16 -0.43; Al -2.32 -2.32 -0.41; Al 2.35 1.86 -1.50; Al -1.80 2.71 0.94; O 1.77 1.18 2.70; Al 3.02 0.92 1.48; O -1.14 -2.79 -1.75; Al -3.49 0.26 -0.75"}, "highest_top": {"distance_from_the_lowest_site_Å": 6.9, "film's_bonds_changed_since_then": {"broken": {"Al–O": 2}, "made": {"Al–O": 2}}, "neighbours_Å": "O 1.77, O 1.85, O 1.89", "guest's_Bader_charge_e": 1.26, "cell's_moment_μB": 0, "film's_strain_energy_eV": 4.95, "atoms_within_3.6_Å_of_the_guest_xyz": "O -0.45 1.55 -0.73; O 1.72 -0.51 0.49; O -0.98 -1.61 0.14; Al 0.79 -2.19 0.72; Al 0.03 2.66 0.52; Al -2.46 -1.32 -0.95; O 1.27 -2.51 -0.93; O -1.26 -0.47 2.65; O 0.11 2.01 2.19; Al 3.07 -0.10 -0.56; Al -0.46 2.10 -2.38; O 1.11 -1.88 2.52; Al -2.57 -1.27 1.81; O 0.96 1.33 -3.04; O 0.23 -1.12 -3.35; N -3.54 -0.50 0.35; O -2.38 -0.65 -2.62"}, "hops": [{"top_eV": 1.67, "neighbours_at_the_top_Å": "O 1.83, O 1.85, O 2.16, O 2.22, N 2.45, Al 2.46", "next_site_eV": 0.42, "neighbours_there_Å": "O 1.98, O 1.98, O 1.99, N 2.05", "guest_moves_Å": 4.1, "film's_largest_move_Å": 0.7, "lesser_sites_passed": 2}, {"top_eV": 0.94, "neighbours_at_the_top_Å": "O 1.87, O 1.93, O 2.16, O 2.40", "next_site_eV": 0.78, "neighbours_there_Å": "O 1.90, O 1.95, O 2.09, O 2.19, O 2.23", "guest_moves_Å": 2.3, "film's_largest_move_Å": 0.7, "lesser_sites_passed": 1}, {"top_eV": 1.2, "neighbours_at_the_top_Å": "O 1.92, O 1.96, O 2.02, O 2.09, O 2.35", "next_site_eV": 0.71, "neighbours_there_Å": "O 1.91, O 1.95, O 2.00, O 2.21, O 2.37", "guest_moves_Å": 0.4, "film's_largest_move_Å": 1.1}, {"top_eV": 2.23, "neighbours_at_the_top_Å": "O 1.77, O 1.85, O 1.89", "next_site_eV": 1.67, "neighbours_there_Å": "O 1.91, O 2.00, O 2.07, O 2.08, O 2.08, Al 2.44", "guest_moves_Å": 2.6, "film's_largest_move_Å": 0.4}, {"top_eV": 2.23, "neighbours_at_the_top_Å": "O 1.82, O 1.89, O 2.27, O 2.43, O 2.43", "next_site_eV": 0.99, "neighbours_there_Å": "N 2.03, O 2.04, O 2.06, O 2.16, O 2.28", "guest_moves_Å": 2.4, "film's_largest_move_Å": 0.6}, {"top_eV": 1.26, "neighbours_at_the_top_Å": "O 1.94, N 1.97, O 2.26", "next_site_eV": 1.01, "neighbours_there_Å": "N 2.01, O 2.01, O 2.03", "guest_moves_Å": 1.7, "film's_largest_move_Å": 0.3}], "film's_bonds_changed_at_the_end": {"broken": {"Al–O": 2}, "made": {"Al–O": 1}}, "lasting_change_in_the_film_eV": 0.9}}}, "doubts": ["Some of these results are doubtful; see the notes after them."], "notes_on_the_results": {"doubts": ["In cell 2 the guest leaves the film damaged, so a lower way probably exists, which may be a collective one."]}, "run_times": ["further relaxations at one charge, in r²SCAN at the searches' cutoff, in our DFT code, 2 runs (113 atoms): 927 to 1,869 s each on 8 vCPUs (Intel Xeon).", "a stretch of the search for hops, in r²SCAN at the searches' cutoff, in our DFT code, 5 runs (113 atoms): 1,335 to 7,367 s each on 16 vCPUs (AMD EPYC, Intel Xeon).", "searches for saddles and their ends with a learned potential, and not DFT, 2 runs (113 atoms): 424 to 461 s each on one shared H100.", "saddles from proposed paths, in r²SCAN at the searches' cutoff, in our DFT code (113 atoms): 3,295 s on 8 vCPUs (Intel Xeon).", "single points in r²SCAN, with the search for lower states, in our DFT code, 8 runs (112 to 113 atoms): 98 to 709 s each on 8 vCPUs (AMD EPYC, AMD EPYC 9755, Intel Xeon).", "single points in r²SCAN, then r²SCAN+rVV10, then PBEsol, with the search for lower states, in our DFT code, 6 runs (113 atoms): 53 to 174 s each on 8 vCPUs (AMD EPYC, Intel Xeon).", "single points in HSE06, then DD-PBE0, with the search for lower states, in our DFT code, 6 runs (113 atoms): 14 to 19 s each on one H100.", "relaxations of the film with the guest taken out, in r²SCAN at the searches' cutoff, in our DFT code, 2 runs (112 atoms): 244 to 306 s each on 4 vCPUs (Intel Xeon)."]}